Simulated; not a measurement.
{"property": "core-level binding energies and their shifts (XPS)", "surface": "bare amorphous InGaZnO₄", "species": "C4F8 (octafluorocyclobutane), adsorbed whole. No atom of it is within bonding distance of the surface, and it has no ordinary hydrogen bond.", "structure_from": "r²SCAN+rVV10 in our DFT code relaxed it, after a search with a learned potential. It's the lowest structure found in which the adsorbate stays whole, and its reactions, which may lead lower, weren't searched for. In that functional it lies at -0.90 eV from the clean slab and the free adsorbate.", "series": ["Core levels after adsorption of the fluorocarbons on bare amorphous InGaZnO₄, changing the carbon frame"], "slab": "The slab was cut from a glass that the learned potential PET-MAD-S 1.6 quenched from the melt, and that r²SCAN+rVV10 relaxed to zero stress. Its lower part is held, and carries three split water molecules. That potential placed the water, and annealed the slab, and r²SCAN+rVV10 then chose among several forms. Here its cell has 51 O, 12 Zn, 12 In, 12 Ga, 6 H, 8 F and 4 C in all, on 1.16 nm², which makes 0.86 of the added species per nm². This is one patch of 1.2 nm² of one glass, whose sites differ from each other and from other patches'.", "definition": "A binding energy is the energy that takes one electron out of that atom's core shell, with the other electrons relaxed and the nuclei held, as in the main line of an X-ray photoelectron spectrum (XPS). It counts from the clean face's vacuum level, with the substrate's own lines held where they are on the clean face, as spectra are aligned in practice. A measured spectrum counts from the sample's Fermi level, and so lies several eV lower, so it's the distances between the lines here, the substrate's included, that compare with one. A shift is this line less the other, so that a positive one is a higher binding energy. Its initial-state part is the change in the depth of the shell's Kohn–Sham level without a hole, and its final-state part is the rest, which is negative where the hole is better screened. Satellites, multiplets and vibrations are left out.", "method": "Plane-wave PAW DFT in VASP 6.6.1, in r²SCAN, HSE06 and PBEsol, all on that one structure, with a cutoff of 450 eV, real-space projectors, Gaussian smearing of 0.05 eV, the Γ point, and the Coulomb kernel cut off across the vacuum. The PAW files are O, Zn, In_d, Ga_d, H, F and C. Each energy is the difference of two self-consistent total energies, with and without the hole (ΔSCF). The hole is spherical and has no spin, and the rest of the core is frozen. The runs have no spin. The electron leaves the slab. Our own classical correction turns the thin slab, with a hole in every cell, into a thick solid with one hole. It treats the hole as a charge in a layered dielectric (after Komsa and Pasquarello, Phys. Rev. Lett. 110, 095505, 2013), whose permittivity is the slab's own answer to a field in r²SCAN. With a hole the bands' fillings are held, with few or no empty bands, so VASP's warnings of too few bands and of their order are expected. The energy is minimised until a step gains under 3 meV, or for at most 16 steps (twice, if those still gain over 30), in PBEsol from the ground state's orbitals, and then in each other functional from the last one's. That aims at the state which grows out of the ground state, though where the hole pulls an empty level down, electrons can drift into it. Charges are Bader's, from critic2, and count the hole's own. They're only a rough guide to a shift, since a hole makes its atom's basin swell, and the border between two atoms of one element moves easily. So a species' gain of Bader electrons overstates what the hole draws from the slab, most of all where its atom is bonded to the surface. A bond here is a distance within about 0.4 Å of the sum of two covalent radii.", "scale": "The calculation gives only differences, so each functional is made to match one measured line of each element, which no shift depends on: F 1s at 694.31 eV in HF gas (as given by Beach, 1985); C 1s at 290.84 eV in CH4 gas (as given by Wang and Chong, 2025); Ga 2p3/2 at 1116.4 eV from the Fermi level in gallium (as given by the X-Ray Data Booklet), with HSE06 made to match r²SCAN on GaMe3 gas instead; In 3d5/2 at 443.9 eV from the Fermi level in indium (as given by the X-Ray Data Booklet), with HSE06 made to match r²SCAN on InMe3 gas instead; O 1s at 539.9 eV in H2O gas (as given by Ozaki et al., 2016); Zn 2p3/2 at 1021.8 eV from the Fermi level in zinc (as given by the X-Ray Data Booklet), with HSE06 made to match r²SCAN on ZnMe2 gas instead. ", "known_errors": "Our lab check was on OH, water and small molecules on oxides, half of them on TiO₂. r²SCAN missed 14 measured shifts between two lines of one element in one sample by 0.30 eV on average, or 11% of their mean size (HSE06 by 0.31 eV and PBEsol by 0.29 eV), and by 1.1 at most, and had the right sign in 14 of the 14 of 0.2 eV or more. It missed 4 distances between lines of unlike elements by 0.34 eV on average, or 0.16% (HSE06 by 0.26 eV and PBEsol by 0.53 eV), and by 0.5 at most. That met our own marks. It had no case like this one, with such a species on this sort of substrate, so these values' errors may be larger. The scale of Ga, In and Zn is set in a metallic crystal, and carries over to other materials less well. On such scales r²SCAN's binding energies of gases were off from measurements by -0.1 to +0.1 eV for Sn, -1.2 to -0.3 eV for Ti, -1.1 to -0.3 eV for Cr, +0.3 to +0.4 eV for Fe and +0.2 to +0.9 eV for Co (at most 0.3%), and no other element was tested. A distance between such a line and another element's has that error too, and shifts between like compounds should be surer. On the molecules by which we chose the PAW files, r²SCAN's shifts differed on average from those of all-electron PySCF, whose whole core relaxes, by 0.03 eV for F (3%; 8 molecules; 0.01 eV in the final-state part alone), 0.05 eV for C (1%; 10 molecules; 0.03 eV in the final-state part alone), 0.04 eV for Ga (2%; 4 molecules; 0.29 eV in the final-state part alone), 0.04 eV for In (2%; 3 molecules; 0.08 eV in the final-state part alone), 0.03 eV for O (2%; 8 molecules; 0.05 eV in the final-state part alone) and 0.14 eV for Zn (6%; 3 molecules; 0.29 eV in the final-state part alone). In tests on a few insulators and semiconductors, a line moved by 0.03 eV on average and 0.16 at most with the holes twice as far apart, at the same coverage (21 holes, in PBEsol); by 0.03 eV on average and 0.10 at most with a thicker slab (9 holes, in PBEsol); by 0.01 eV on average and 0.08 at most with a finer k-mesh (15 holes, in PBEsol); by 0.03 eV on average and 0.13 at most with a cutoff of 600 eV and exact projectors (9 holes, in r²SCAN). Between our thin slabs of one compound, the distance of the substrate's own lines from each other varies by up to about 0.4 eV (0.7 in SrTiO₃). No shift of a surface species from a free molecule was checked against measurements, and such a one also has the error of the face's vacuum level. The lines are for this coverage, and include the field of the species in the other cells. In three PBEsol tests outside metals, a quarter of the coverage moved a line by 0.14 to 0.37 eV, or 14 to 27% of the species' change to the vacuum level. A line also depends on its structure: bonds 0.02 Å shorter moved one molecule's Hf 4f by 0.22 eV.", "substrate": {"about": "Its own lines are of a hole on one atom near the clean slab's middle, which is only 5 Å under its outermost atoms, moved by their initial-state shifts to the mean of that element's atoms there.", "binding_energy_eV": {"In 3d5/2": {"r²SCAN": 450.38, "HSE06": 450.5, "PBEsol": 450.19}, "Ga 2p3/2": {"r²SCAN": 1123.01, "HSE06": 1123.15, "PBEsol": 1122.76}, "Zn 2p3/2": {"r²SCAN": 1027.16, "HSE06": 1027.3, "PBEsol": 1027.0}, "O 1s": {"r²SCAN": 536.04, "HSE06": 536.05, "PBEsol": 536.09}}, "standard_deviation_of_those_atoms'_levels_in_r²SCAN_eV": {"In": 0.25, "Ga": 0.2, "Zn": 0.23, "O": 0.27}, "electronic_permittivity_in_the_slab's_middle_in_r²SCAN": 4.2, "change_of_the_vacuum_level_from_the_clean_face's_in_r²SCAN_eV": -0.2}, "lines": [{"line": "F 1s", "atom": "F1", "which_is": "F in C4F8 (which has no bond to the surface), bonded to C", "atoms_like_it_with_itself": 8, "bond_lengths_ang": {"C": [1.32]}, "height_over_the_clean_face's_outermost_heavy_atom_ang": 1.5, "binding_energy_eV": {"r²SCAN": 693.97, "HSE06": 694.04, "PBEsol": 693.84}, "shifts": [{"from": "free C4F8's F bonded to C", "eV": {"r²SCAN": -0.75, "HSE06": -0.72, "PBEsol": -0.85}, "initial-state_part_in_r²SCAN_eV": 0.31, "final-state_part_in_r²SCAN_eV": -1.06}], "in_r²SCAN": {"bader_charge_without_and_with_the_hole_e": [-0.65, 0.07], "species'_gain_of_bader_electrons_with_the_hole": 0.07, "range_of_the_like_atoms'_initial-state_shifts_from_this_one_eV": [-0.13, 0.25], "correction_for_the_hole's_images_already_included_eV": 3.07}}, {"line": "C 1s", "atom": "C2", "which_is": "C in C4F8 (which has no bond to the surface), bonded to 2 F and 2 C", "atoms_like_it_with_itself": 4, "bond_lengths_ang": {"F": [1.32, 1.35], "C": [1.58, 1.58]}, "height_over_the_clean_face's_outermost_heavy_atom_ang": 1.0, "binding_energy_eV": {"r²SCAN": 296.39, "HSE06": 296.68, "PBEsol": 296.16}, "shifts": [{"from": "free C4F8's C bonded to 2 F and 2 C", "eV": {"r²SCAN": -0.71, "HSE06": -0.66, "PBEsol": -0.82}, "initial-state_part_in_r²SCAN_eV": 0.36, "final-state_part_in_r²SCAN_eV": -1.07}], "in_r²SCAN": {"bader_charge_without_and_with_the_hole_e": [1.32, 0.43], "species'_gain_of_bader_electrons_with_the_hole": 0.07, "range_of_the_like_atoms'_initial-state_shifts_from_this_one_eV": [-0.03, 0.02], "correction_for_the_hole's_images_already_included_eV": 3.05}}], "agreement_of_the_functionals": {"shifts_whose_sign_they_agree_on": 2, "shifts_whose_sign_they_disagree_on": 0, "their_mean_span": "0.14 eV, or 20% of the shifts' mean size"}, "structure": {"about": "In Å, with z along the outward normal. The atoms with lines are numbered, and the rest of the species and the slab's nearest atoms follow.", "cell_ang": [[10.829, 0.0, 0.0], [0.318, 10.751, 0.0], [0.0, 0.0, 25.0]], "atoms": ["F1 0.00 0.00 0.00", "C2 1.58 2.77 -0.54", "C 0.15 1.08 -0.74", "F -0.76 1.10 -1.75", "C 1.61 1.37 -1.27", "F 2.52 0.53 -0.80", "F 1.68 1.44 -2.61", "F 1.56 3.83 -1.38", "F 2.51 2.94 0.40", "C 0.16 2.43 0.05", "F 0.18 2.25 1.38", "F -0.82 3.29 -0.27", "O 4.14 2.85 -1.88", "Zn -2.43 3.06 -3.04", "Ga 3.76 3.90 -3.33", "O -0.75 3.76 -3.22", "O 0.63 -1.55 -2.44", "Ga -3.36 0.05 -2.71", "Zn 0.64 3.49 -4.51", "O 2.53 3.45 -4.64", "O -2.09 -0.30 -4.09", "O -2.81 -1.16 -1.53", "O -3.65 1.86 -2.40", "In -1.31 -1.90 -2.64", "O 0.99 -0.39 -5.28", "Ga 1.43 -1.66 -4.02"]}, "run_times": ["the ground state of a slab in VASP, in PBEsol and then r²SCAN and then HSE06, with its answer to a field (105 atoms): 1,950 s on 16 vCPUs (AMD EPYC).", "a core hole of a slab in VASP, in PBEsol and then r²SCAN and then HSE06, 2 runs (105 atoms): 1,071 to 1,155 s each on 16 vCPUs (Intel Xeon)."]}